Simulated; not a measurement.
{"film": "amorphous In–Ga–Zn oxide (In:Ga:Zn = 10:1:1)", "defect": "two H in an oxygen vacancy", "method": "Plane-wave PAW DFT in VASP 6.6.1, with the potentials In_d, Ga_d_GW, Zn, O and H, at 450 eV, in a periodic amorphous cell of about 72 metal atoms, made self-consistent at the one k-point (¼, ¼, ¼). Each run begins with a rough one in PBEsol, which in a charged cell gives a BRMIX warning, as it starts from neutral atoms. Every run is a single point at a structure that r²SCAN relaxed in our DFT code, in a cell that a learned potential had quenched. A defect's structure is a minimum from a search about one site. It needn't be the lowest there, nor its charge the stable one. The cell has one defect for about 100 O, and a uniform background cancels any charge. Its O are matched to the perfect film's by the least movement, which also names any vacant site, and a distance from the defect is from the nearest of that site and its H. r²SCAN and LAK are meta-GGAs, and HSE06 is a screened hybrid. A shift is a core electron's binding energy, as XPS sees it, less its element's mean in the perfect cell. An initial-state shift has no hole, and is that of the depth of r²SCAN's 1s level, for the metals too. A shift with the hole comes from the cost in total energy of taking an electron from one atom's O 1s, In 3d, Ga 2p or Zn 2p shell and out of the cell, while the valence electrons relax, without spin, and the atoms and the other core electrons are held. That cost less the 1s level's depth is set against its mean over eight O, or two atoms of that metal, drawn at random from the perfect cell, and the difference is added to the initial-state shift. A defect's cell is aligned with the perfect one on the levels of the half of the atoms that lie furthest from the defect. The atoms described are any hydroxyl's O, the nearest metal to any H on metal and, where electrons are trapped, the nearby metal or pair of metals whose spheres gain most s electrons in r²SCAN. Beside an H, those must also match the metals that hold the electrons in our DFT code. If that leaves no O or no metal, the most changed one is added, which is that within 4 Å whose 1s level the defect moves most, up or down. In, Ga and Zn count as bonded to O within 2.65, 2.35 and 2.5 Å, and to H within 2.45, 2.2 and 2.25, and H to O within 1.3.", "film's_making": "The film is modelled by 7 cubic, periodic and stoichiometric cells of 177 atoms, with no surface and no hydrogen of their own. A learned potential cooled each from a melt, at 30 K/ps from 1,900 to 700 K, at no pressure. Most compositions were cooled more slowly, but those like this one then tend to crystallise. 1 more of this film's cells was dropped for beginning to crystallise. r²SCAN relaxed the cells to zero pressure, though a cube keeps a shear stress of about 1 GPa, and aged them: it put a vacancy (neutral, and +2) or a proton at each O, or a hydride beside each metal atom, relaxed, undid that and relaxed again, and kept any form that was over 0.04 eV lower with no O–O or metal–metal bond. A wider search can still find lower ones. A sputtered or ALD film isn't made so, and its structure may differ.", "known_errors": "An initial-state shift can have the wrong sign beside a defect: in our first 450 or so defects, r²SCAN's hole added 0.4 to 1.0 eV at a hydroxyl, and took 0.3 to 1.0 eV from a metal with trapped electrons, 0.2 ± 0.1 from a hydride's metal and 0.1 ± 0.2 from an O beside a vacancy. Beside a charged defect that was alone, with no free carriers, the shifts would be roughly 0.2 eV higher for each positive charge and lower for each negative one, which can be 100% of them, and that isn't added. The few drawn atoms leave the zero of the shifts with a hole unsure by about 0.04 eV, or 8% of a shift of 0.5 eV. In five defects' cells, a cutoff of 600 eV or four k-points moved r²SCAN's shifts by at most 0.01 eV, or 2% of their mean size. Between gases, such shifts were within about 5% of those of PySCF with all electrons, though each metal had only two or three gases. No larger cell was tried, and no second code has repeated a film.", "lab_check": "Against hydroxyls' measured O 1s shifts in eight crystalline hydroxides and oxyhydroxides, r²SCAN's were 14% (0.16 eV) off on average, mostly too small, which passes our bar of 25%. LAK's and HSE06's were 12% off. In amorphous InGaZnO₄, ZnGa₂O₄ and ZnAl₂O₄, seven separations of O 1s from a metal's line, less the same in that metal's own oxide, were 92% (0.23 eV) off in r²SCAN, which misses that bar, though the sources themselves scatter by 0.1 to 0.3 eV. The shifts of metal–metal bonds in GaSe and InSe had the right sign and were 33% too small, but are too few for a test. No shift at a vacancy or a hydride was checked.", "series": "XPS shifts: pairs of H in oxygen vacancies in amorphous In–Ga–Zn oxide (In:Ga:Zn = 10:1:1)", "cell": {"name": "cell 3, site 150", "atoms_with_no_defect": "In60 Ga6 Zn6 O105", "side_Å": 13.24, "film's_density_g/cm³": 6.57}, "charge": "+2", "hydrogen_is": "one H on metal and a hydroxyl", "metals_about_the_vacant_site_in_the_perfect_film": "In3Zn", "atoms_within_4_Å_of_the_defect_or_described_below,_by_their_numbers_in_this_cell,_xyz_in_Å": "the vacant site: 0.18 0.29 -0.29; H 176: 0.00 0.00 0.00; H 177: -2.31 -0.77 1.08; O 153: -2.90 0.01 0.74; O 127: -1.53 -1.89 1.66; In 13: -1.51 0.99 -0.70; In 26: 0.40 -1.67 0.97; Ga 65: -4.61 -0.86 0.20; Zn 70: 0.10 -0.36 -2.77; In 41: -1.71 -1.14 3.60; Zn 68: -2.40 -3.40 0.77; O 118: 0.38 2.37 -1.96; O 147: -1.49 0.88 3.08; O 156: 2.36 0.19 -1.97; O 102: -3.87 -2.47 -0.46; O 124: -1.00 2.66 0.55; In 19: 1.16 2.94 -0.09; O 82: -1.75 -0.60 -2.20; In 49: -3.56 1.58 2.33; O 78: 0.96 -0.73 2.79; O 158: 1.97 2.04 1.51; O 74: 1.72 -2.58 -0.30; O 133: -3.70 -2.05 3.61; In 21: 0.72 1.29 2.94; O 163: -1.28 -3.26 -0.82; O 134: -5.31 0.71 1.16; O 110: 0.83 -2.14 -2.81; O 77: -5.02 -0.19 -1.48; O 146: -2.86 1.91 -1.95; In 34: 3.99 0.70 -0.60; O 162: 3.15 2.67 -1.02; In 57: 2.30 1.94 -3.08; O 160: -4.03 -4.22 1.51; In 22: -2.67 -2.72 -2.26; O 169: -6.10 -1.66 1.20; O 98: 0.66 0.80 -4.22", "atoms": [{"line": "O 1s of atom 153", "is": "a hydroxyl's O", "neighbours_(and_how_many_O_each_metal_has)": "Ga at 1.99 Å (5 O), In at 2.23 Å (4 O), In at 2.33 Å (6 O); H at 1.033 Å", "from_the_defect_Å": 1.03, "in_the_perfect_film": "Ga at 1.95 Å (5 O), In at 2.14 Å (5 O), In at 2.27 Å (5 O), In at 2.64 Å (6 O)", "moved_from_there_Å": 0.48, "initial-state_shift_in_r²SCAN_eV": 0.81, "of_which_the_change_from_the_perfect_film_eV": 0.49, "shift_with_the_hole_eV": {"r²SCAN": 1.29, "LAK": 1.4, "HSE06": 1.28}}, {"line": "In 3d of atom 13", "is": "the nearest metal to an H on metal", "neighbours": "O at 2.06, 2.15, 2.20 and 2.23 Å; H at 1.93 Å; nearest metal Zn at 2.95 Å", "from_the_defect_Å": 1.87, "in_the_perfect_film": "O at 2.10, 2.11, 2.14, 2.16 and 2.26 Å; nearest metal Zn at 3.00 Å", "moved_from_there_Å": 0.49, "initial-state_shift_in_r²SCAN_eV": 0.37, "of_which_the_change_from_the_perfect_film_eV": 0.44, "shift_with_the_hole_eV": {"r²SCAN": 0.19, "LAK": 0.21, "HSE06": 0.21}}], "other_atoms_within_4_Å": {"columns": "the atom (and its neighbours), its distance from the defect in Å, its initial-state shift in r²SCAN, and the change in that from the perfect film, in eV", "rows": ["O 127 (In2Zn, was In3Zn) 1.49 -0.09 -0.26", "In 26 (4 O and 1 H, was 4 O) 1.97 0.25 0.20", "Ga 65 (5 O) 2.47 0.05 0.01", "Zn 70 (4 O, was 5 O) 2.56 0.59 0.62", "In 41 (5 O, was 6 O) 2.62 -0.02 -0.01", "Zn 68 (5 O) 2.66 -0.55 -0.06", "O 118 (In3) 2.68 0.04 0.48", "O 147 (In4, was In3) 2.72 0.48 0.48", "O 156 (In3Zn) 2.75 -0.09 0.12", "O 102 (In2GaZn) 2.78 -0.45 0.03", "O 124 (In2Ga) 2.78 0.17 0.29", "In 19 (5 O, was 6 O) 2.83 0.07 0.23", "O 82 (In3Zn) 2.86 -0.02 0.26", "In 49 (6 O, was 5 O) 2.94 0.46 0.15", "O 78 (In3) 3.04 0.22 0.22", "O 158 (In3) 3.08 0.24 0.26", "O 74 (In3) 3.11 -0.25 -0.17", "O 133 (In4) 3.16 -0.04 -0.18", "In 21 (5 O) 3.29 0.30 0.48", "O 163 (In2Zn) 3.31 -0.59 -0.07", "O 134 (In3Ga) 3.35 -0.12 0.16", "O 110 (In2Zn2) 3.56 -0.01 0.00", "O 77 (In2Ga) 3.78 -0.05 -0.04", "O 146 (In3) 3.82 -0.60 0.07", "In 34 (5 O) 3.85 0.04 0.12", "O 162 (In4) 3.87 0.28 0.23", "In 57 (6 O) 3.87 0.26 0.17", "O 160 (In3Zn) 3.89 -0.36 0.04", "In 22 (6 O) 3.89 -0.06 0.09", "O 169 (In3Ga) 3.90 0.09 -0.07", "O 98 (In3Zn) 3.99 0.50 0.33"]}, "initial-state_shifts_in_r²SCAN_of_the_cell's_103_O_other_than_a_hydroxyl's": {"mean_change_from_the_perfect_film_of_the_20_within_4_Å_eV": 0.11, "greatest_eV": {"here": 1.15, "at_the_same_sites_in_the_perfect_film": 1.23}, "number_over_+0.8_eV": {"here": 1, "at_the_same_sites_in_the_perfect_film": 1}}, "rough_addition_to_the_shifts_beside_the_defect_if_it_were_alone,_with_no_background_or_free_carriers,_as_a_point_charge_in_the_film's_calculated_static_permittivity_eV": 0.35, "mean_seconds_for_one_hole_on_16_vCPUs,_with_the_last_two_starting_from_r²SCAN's_orbitals": {"the start in PBEsol": 284, "r²SCAN": 362, "LAK": 511, "HSE06": 2006}, "run_times": ["r²SCAN ground state, with core levels and field gradients, in VASP, 2 runs (177 to 178 atoms): 612 to 698 s each on 16 vCPUs (AMD EPYC).", "single points with a core hole in r²SCAN, then LAK, then HSE06, in VASP, 2 runs (178 atoms): 3,123 to 3,206 s each on 16 vCPUs (Intel Xeon).", "LAK ground state, with core levels and field gradients, in VASP (178 atoms): 891 s on 16 vCPUs (Intel Xeon).", "HSE06 ground state, with core levels and field gradients, in VASP (178 atoms): 2,144 s on 16 vCPUs (AMD EPYC)."]}